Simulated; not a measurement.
{"formula": "TlMnInI4", "space_group": "P2_1/m", "property": "magnetic ground state among collinear orders", "method": {"name": "r²SCAN+U+rVV10 (U = 1.7 eV on Mn)", "program": "dft", "known_error": "On oxides and halides with a U in our tests, it told rightly whether a magnet has a net moment or is an antiferromagnet in 158 of 184, missed measured ordered moments by 0.3 μB on average, and gave an order to 10 of 11 that really have none. Its competing phases and elements may have used any of our builds. Put on one zero, their energies agreed within 0.13 meV per atom in nine of ten, but about one magnetic run in fifty ended in another state."}, "notes": ["The moments are spins alone, and a site's is that within a sphere whose radius is about 0.4 of its atom's shortest bond.", "The values with spin–orbit coupling rest on a further run, with no atom moved and the spins started along c. All the others leave it out.", "In our tests on five chlorides and bromides, the gap in r²SCAN with a U was up to 1.5 eV too narrow.", "With spin–orbit coupling a gap in r²SCAN+U+rVV10 is usually too narrow, so it needn't be nearer the real one than the gap without."], "caution": "Some of these results are doubtful; see the notes after them.", "structure": {"cell": {"a": 7.826, "b": 7.954, "c": 9.307, "beta": 107.4}, "sites": [["Tl", "2e", 0.2322, 0.25, 0.0575], ["Mn", "2e", 0.771, 0.25, 0.1959], ["In", "2e", 0.2359, 0.25, 0.5588], ["I", "2e", 0.5772, 0.25, 0.3913], ["I", "2e", 0.5848, 0.25, 0.9008], ["I", "4f", -0.0111, 0.0073, 0.7392]], "relaxed_in": "r²SCAN+U+rVV10 (U = 1.7 eV on Mn)", "starting_structure": "a calculated one from the Alexandria database"}, "values": {"magnetic_order": "antiferromagnetic", "kind_of_order_is_decided_in_this_method": true, "net_moment_μB_per_formula_unit": 0.0, "site_moments_μB": {"Mn": [4.49, -4.49]}, "with_spin_orbit": {"sizes_of_spin_moments_μB": {"Mn": 4.49}}, "without_it_on_the_same_k_points": {"sizes_of_spin_moments_μB": {"Mn": 4.49}}, "list_of_orders": [{"order": "spins opposed in half of the Mn–Mn pairs at 6.15 Å, half at 6.97 Å and half at 7.06 Å", "energy_meV_per_magnetic_atom": -1.1}, {"order": "spins opposed in none of the Mn–Mn pairs at 6.15 Å, none at 6.97 Å and all at 7.06 Å", "energy_meV_per_magnetic_atom": -1.0}, {"order": "the ground state's order (spins opposed in all of the Mn–Mn pairs at 6.15 Å, all at 6.97 Å and all at 7.06 Å)", "energy_meV_per_magnetic_atom": -0.9}, {"order": "spins opposed in all of the Mn–Mn pairs at 6.15 Å, none at 6.97 Å and none at 7.06 Å", "energy_meV_per_magnetic_atom": -0.9}, {"order": "parallel spins", "energy_meV_per_magnetic_atom": 0}]}, "ground_state": {"method": "r²SCAN+U+rVV10", "program": "dft", "energy_above_hull_meV_per_atom": 45}, "notes_on_the_results": {"notes": ["By their coarse meshes of k-points, the list's energies can be several meV off.", "Spins are opposed in all of the Mn–Mn pairs at 6.15 Å and in all at 6.97 Å. The spins form alternating (010) layers, 4.0 Å apart. With its spins parallel, the net moment is 5.00 μB per formula unit, which counts the spin outside the spheres too.", "This is the lowest state found from nine collinear starts. The list's distances and energies, per Mn, are from rougher runs with fewer k-points, on the structure relaxed from parallel spins. With the full k-points, and relaxed only where that promised a gain, this state lies 1.0 meV per Mn below parallel spins. Relaxing this order promised next to no gain, so its structure is the one to which the parallel start relaxed. The order that is lowest in the list has no final run to set against this one, so the pattern of the opposed spins is in doubt. The list leaves out further states, from −0.9 up."]}}